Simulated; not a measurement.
{"formula": "Zn5In2S8", "space_group": "I-4m2", "property": "dielectric response", "method": {"name": "r²SCAN perturbation theory, at 0 K", "program": "dft", "known_error": "In our tests against measurements, in r²SCAN, electronic permittivities of main-group and closed-shell compounds were typically 4% too high (65 crystals), and static ones under 20 were 4% off (85, mostly measured at room temperature)."}, "notes": ["The indices and the reflectance, at normal incidence, hold well below the gap and above the vibrations, and the polarisability is by Clausius and Mossotti's relation. A single permittivity is a mean over directions, and the single index and the reflectance follow from the mean electronic permittivity. The principal indices are listed lowest first, and the birefringence is their spread.", "Tensors have x along a and y in the plane of a and b, and a Born tensor is that of the atom at its site's listed position, with a row for each direction of the field. An element's sites are numbered in the structure's order.", "The listed frequencies are harmonic, at Γ and transverse, with each degenerate set given once. Stability away from Γ wasn't calculated.", "The static permittivity is for a cell that keeps its shape, so it leaves out any part from a piezoelectric strain.", "The remaining notes are on the crystal's structure and ground state.", "The gap in r²SCAN is typically 20 to 30% too narrow, by our tests."], "structure": {"cell": {"a": 7.689, "c": 10.97}, "sites": [["Zn", "2a", 0, 0, 0], ["Zn", "8h", 0.2386, 0.7386, 0.25], ["In", "4f", 0, 0.5, 0.0112], ["S", "8i", 0.2282, 0, 0.6255], ["S", "8i", 0.2428, 0, 0.1299]], "relaxed_in": "r²SCAN", "starting_structure": "a calculated one, made by putting other elements into a structure from the Materials Project or the Crystallography Open Database and relaxing it with the learned potential PET-OMat"}, "values": {"static_permittivity": 9.36, "electronic_permittivity": 5.56, "ionic_permittivity": 3.79, "refractive_index": 2.36, "principal_refractive_indices": [2.357, 2.357, 2.362], "birefringence": 0.005, "reflectance_below_the_gap": 0.164, "electronic_polarisability_Å3_per_formula_unit": 46.7, "static_permittivity_tensor": [[9.23, 0, 0], [0, 9.23, 0], [0, 0, 9.61]], "electronic_permittivity_tensor": [[5.56, 0, 0], [0, 5.56, 0], [0, 0, 5.58]], "born_charges_e": [{"site": "Zn1", "mean": 1.92, "tensor": [[1.94, 0, 0], [0, 1.94, 0], [0, 0, 1.88]]}, {"site": "Zn2", "mean": 1.99, "tensor": [[2.02, 0.18, 0.12], [0.18, 2.02, -0.12], [0.11, -0.11, 1.93]]}, {"site": "In", "mean": 2.81, "tensor": [[2.46, 0, 0], [0, 2.89, 0], [0, 0, 3.08]]}, {"site": "S1", "mean": -1.76, "tensor": [[-1.45, 0, 0.61], [0, -2.02, 0], [0.51, 0, -1.8]]}, {"site": "S2", "mean": -2.12, "tensor": [[-2.15, 0, 0.15], [0, -2.07, 0], [0.17, 0, -2.14]]}], "infrared_active_frequencies_cm-1": [52, 76, 78, 82, 98, 106, 185, 186, 249, 264, 271, 280, 281, 286, 307, 324, 338, 345], "permittivity_that_each_adds": [0.0, 0.03, 0.17, 0.0, 0.32, 0.34, 0.1, 0.01, 1.24, 0.69, 0.07, 0.02, 0.01, 0.49, 0.16, 0.0, 0.13, 0.02], "other_optical_frequencies_cm-1": [59, 61, 76, 92, 175, 256, 257, 264, 291, 315, 315, 315, 336], "highest_polar_longitudinal_frequency_cm-1": 354}, "ground_state": {"method": "r²SCAN", "program": "dft", "energy_above_hull_meV_per_atom": 27, "magnetic_order": "none"}, "notes_on_the_results": {"notes": ["Of the 3.79 that the ions add to the mean permittivity, 1.24 comes from the vibration at 249 cm⁻¹ (kinetic energy 73% S and 27% Zn), 0.69 from that at 264 cm⁻¹ (66% S and 31% Zn) and 0.49 from that at 286 cm⁻¹ (77% S, 13% Zn and 10% In). The lowest vibration that adds 0.1 or more is at 78 cm⁻¹ (49% Zn, 26% S and 25% In), and adds 0.17. The polar vibrations' mean frequency, weighted by what each adds and taken over inverse squares, is 167 cm⁻¹.", "The lowest optical vibration's kinetic energy is 53% In, 24% Zn and 23% S, and the highest one's 96% S."]}, "run_times": {"this_property": ["r²SCAN DFPT Γ-point phonons, permittivity and Born charges with their ground state (15 atoms, 75 k-points, further k-points of its own for the field's response): 3.7 min on 4 vCPUs (Intel Xeon 6975P-C)."]}}